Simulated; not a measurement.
{"formula": "In7Ga3Sn2", "space_group": "P2/m", "property": "orbital make-up of the electronic states", "method": {"name": "r²SCAN, with Löwdin's projections of the states", "program": "our DFT code", "known_error": "In our tests on 61 crystals, our DFT code and VASP agreed within 0.05 eV on a centre and 1 point on a share nine times in ten, but another choice of orbitals often changes a share by 10 to 60% of itself, and typically moves a centre by 0.1 eV, or by 0.3 for an early metal's d and 0.7 for a metal's p."}, "notes": ["Our DFT code projects the states on free atoms' orbitals, made orthogonal by Löwdin's method, and our own script averages over energy, so counts and shares are approximate.", "A shell's centre is the mean energy of the middle 80% of its filled states, over all its element's atoms, and its marks are the means around their 10% and 90% points. Its count includes its share of the bonds, so a formally empty shell has one too.", "Energies are from the Fermi level, and states are counted down to −17 eV. A shell may have gaps between its marks, so its centre is a mean and needn't be a level. Weight in a distant band can pull a mark far out, and the centre too.", "Densities of states are of both spins, and are converged to about 5%, except beside narrow peaks and in dips. Those at the Fermi level are averaged over about 0.1 eV, so beside a steep edge they take in its tail.", "The rest of the states lies in shells that aren't named, such as most elements' outer s, or in no orbital, as between the atoms.", "These states are calculated without spin–orbit coupling, which would split In 5p and Sn 5p.", "The remaining notes are on the crystal's structure and ground state.", "r²SCAN puts grey tin, the reference for Sn, about 0.1 eV per atom too far below white tin, the metal (against the real difference in Mehl et al., arXiv:2010.07168). So a metal's formation energy can be about 0.1 eV too high for each Sn atom, as our fit to measured intermetallics also finds, with a wide scatter. That changes its energy above the hull only where elemental Sn is a competing phase."], "caution": "The crystal's structure or ground state is in some doubt; see the notes after the results.", "structure": {"cell": {"a": 8.643, "b": 4.259, "c": 9.795, "beta": 117.15}, "sites": [["In", "1a", 0, 0, 0], ["In", "2m", 0.3198, 0, 0.7895], ["In", "2n", 0.067, 0.5, 0.79], ["In", "2n", 0.2566, 0.5, 0.5129], ["Ga", "1e", 0.5, 0.5, 0], ["Ga", "2m", 0.4649, 0, 0.3621], ["Sn", "2n", 0.3063, 0.5, 0.1676]], "relaxed_in": "r²SCAN", "starting_structure": "a calculated one from the Alexandria database"}, "values": {"filled_shells": {"In 5s": {"electrons_per_atom": 1.3, "centre_eV": -4.75, "lower_mark_eV": -8.3, "upper_mark_eV": -1.2}, "In 5p": {"electrons_per_atom": 1.7, "centre_eV": -3.39, "lower_mark_eV": -8.2, "upper_mark_eV": -0.5}, "Ga 4s": {"electrons_per_atom": 1.2, "centre_eV": -6.21, "lower_mark_eV": -9.8, "upper_mark_eV": -2.1}, "Ga 4p": {"electrons_per_atom": 2.1, "centre_eV": -3.57, "lower_mark_eV": -8.2, "upper_mark_eV": -0.6}, "Sn 5s": {"electrons_per_atom": 1.4, "centre_eV": -6.82, "lower_mark_eV": -9.9, "upper_mark_eV": -2.1}, "Sn 5p": {"electrons_per_atom": 2.4, "centre_eV": -3.14, "lower_mark_eV": -7.5, "upper_mark_eV": -0.6}}, "states_at_the_fermi_level_per_eV_per_atom": 0.42, "mean_states_per_eV_per_atom_in_ranges_from_the_fermi_level": {"−1.5 to 0 eV": 0.44, "−0.3 to 0 eV": 0.42, "0 to 0.3 eV": 0.39, "0 to 1.5 eV": 0.45}, "shares_at_the_fermi_level_percent": {"In 5p": 44, "Ga 4p": 18, "In 5s": 15, "Sn 5p": 14, "Ga 4s": 4, "Sn 5s": 3, "the rest": 2}, "states_at_the_fermi_level_per_eV_per_atom_of_its_element": {"In 5s": 0.11, "In 5p": 0.32, "Ga 4s": 0.069, "Ga 4p": 0.3, "Sn 5s": 0.08, "Sn 5p": 0.34}}, "ground_state": {"method": "r²SCAN", "program": "our DFT code", "energy_above_hull_meV_per_atom": 91, "magnetic_order": "none"}, "notes_on_the_results": {"notes": ["Within 1.5 eV of the Fermi level the density of states, per eV and atom and averaged over about 0.1 eV, is highest (0.51) at −1.40 eV. Within 1.5 eV of the Fermi level it is lowest (0.38) at +0.15 eV.", "The remaining notes are on the crystal's structure and ground state.", "The crystal's relaxation moved far from the starting structure."]}, "run_times": {"this_property": ["Our DFT code, r²SCAN single point with density of states (12 atoms, 160 k-points, 1,152-point k-mesh for the density of states): 43 s on 16 vCPUs (AMD EPYC)."]}}